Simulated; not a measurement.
{"formula": "SrHfTeO6", "space_group": "P-31c", "property": "band gap under pressure", "method": {"name": "r²SCAN, from cells of slightly less and more volume with the shape and atoms relaxed, at 0 K", "program": "dft", "known_error": "In our tests of r²SCAN on nine mostly stiff crystals without moments, the gap's dE/d ln V was on average 1.0 eV from the measured one and its dE/dP 7 meV per GPa, though a soft crystal's error per GPa can be many times that."}, "notes": ["The slopes leave out spin–orbit coupling, which can change them.", "The remaining notes are on the crystal's structure and ground state.", "The gap in r²SCAN is typically 20 to 30% too narrow, by our tests."], "values": {"gap_slope_with_pressure_meV_per_GPa": 41.0, "gap_slope_with_log_volume_eV": -3.46, "least_direct_gap_slope_with_log_volume_eV": -3.5, "hydrostatic_bulk_modulus_GPa": 84.3}, "structure": {"cell": {"a": 5.388, "c": 10.554}, "sites": [["Sr", "2b", 0, 0, 0], ["Hf", "2c", "1/3", "2/3", 0.25], ["Te", "2d", "2/3", "1/3", 0.25], ["O", "12i", 0.0217, 0.3886, 0.6468]], "relaxed_in": "r²SCAN", "starting_structure": "a calculated one from the Alexandria database"}, "ground_state": {"method": "r²SCAN", "program": "dft", "energy_above_hull_meV_per_atom": 12, "band_gap_eV": 3.7, "band_gap_with_spin_orbit_eV": 3.7, "magnetic_order": "none"}, "notes_on_the_results": {"notes": ["With 2% less and more volume (steps of 0.02 in ln V), and the shape and atoms relaxed, the pressure changes by +1.77 and −1.61 GPa, which is a bulk modulus of 84.3 GPa. Each 1% of volume changes a by 0.13% and c by 0.73%.", "The r²SCAN gap changes by +70 meV when squeezed and by −69 meV when stretched, so dE/d ln V is −3.46 eV and dE/dP is 41.0 meV per GPa.", "The least direct gap changes by +71 meV when squeezed and by −69 meV when stretched, so its dE/d ln V is −3.50 eV and its dE/dP is 41.5 meV per GPa."]}, "run_times": {"this_property": ["r²SCAN relaxation in a fixed cell, 5 runs (18 atoms, 196 k-points): from 9 s (1 step) to 14 s (2 steps) on 16 vCPUs (AMD EPYC), summing to 64 s.", "r²SCAN single point with band energies, 3 runs (18 atoms, 48 k-points, bands at 31 k-points): 22 to 24 s each on 4 vCPUs (AMD EPYC), summing to 69 s.", "Together these used 22 vCPU-minutes."]}}